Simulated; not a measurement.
{"formula": "Sr2FeOsO6", "space_group": "Fm-3m", "property": "electric field gradients and quadrupole couplings", "method": {"name": "r²SCAN+U (U = 2.5 eV on Fe)", "program": "dft", "known_error": "In our tests on 74 crystals, none a known magnet or with a U, 83 quadrupole couplings lay typically 10% from the measured ones, but small ones can be far off, and in four salts with nearly degenerate d orbitals Fe's Mössbauer splittings were mostly 1.6 to 3 times too large."}, "notes": ["The gradients are for atoms at rest. Vzz is the tensor's principal value of largest size. A coupling is the size of eQVzz/h, for the isotope's tabulated quadrupole moment Q (Stone, IAEA, INDC(NDS)-0833, 2021).", "Spin–orbit coupling is left out, which can move the gradients at and beside Os. In our tests it moved some heavy elements' by next to nothing, and Bi's in Bi₂Se₃ by over half.", "The remaining notes are on the crystal's structure and ground state.", "A real form can lie above another if it is made at high pressure or temperature. DFT can also misrank two forms, as r²SCAN puts rutile above anatase, and hcp Co above bcc.", "The magnetic orders were compared without spin–orbit coupling, which is strong on Os, and can change which is lowest.", "r²SCAN+U can choose the wrong magnetic order, or give one to a crystal that really has none."], "caution": "The crystal's structure or ground state is in some doubt; see the notes after the results.", "values": {"sites": {"Sr": {"Vzz_1e21_V_per_m2": 0.35, "asymmetry": 0.0, "isotope": "87Sr", "quadrupole_coupling_size_MHz": 2.55, "highest_NQR_line_MHz": 0.425}, "Fe": {"Vzz_1e21_V_per_m2": 1.43, "asymmetry": 0.0}, "Os": {"Vzz_1e21_V_per_m2": null}, "O": {"Vzz_1e21_V_per_m2": 7.65, "asymmetry": 0.0, "Vzz_axis": "along ⟨100⟩ (along its bonds to Fe and Os)", "isotope": "17O", "quadrupole_coupling_size_MHz": 4.73, "highest_NQR_line_MHz": 1.42}}}, "structure": {"cell": {"a": 7.88}, "sites": [["Sr", "8c", 0.25, 0.25, 0.25], ["Fe", "4a", 0, 0, 0], ["Os", "4b", 0.5, 0.5, 0.5], ["O", "24e", 0.2531, 0, 0]], "relaxed_in": "r²SCAN+U (U = 2.5 eV on Fe)", "starting_structure": "a calculated one from the Materials Project"}, "ground_state": {"method": "r²SCAN+U", "program": "dft", "energy_above_hull_meV_per_atom": 8, "magnetic_order": "antiferromagnetic"}, "notes_on_the_results": {"notes": ["In 10²¹ V/m², Vzz comes out as +0.41 (asymmetry 0.00) at Os. That isn't given as a value, since this run lacks the harder PAW data that we use for that element.", "Among the atoms of O, Vzz lies along 3 different directions.", "By Löwdin's projections, O's p orbital along the axis of Vzz holds 1.57 electrons, and the two across it 1.73 each on average. These counts move charge from anions to cations, so they compare only between sites with like neighbours, and to about 0.03 electron. In our tests an imbalance of under 0.2 electron followed the gradient poorly.", "The gradients are those of the magnetic state, whose order, uneven filling of the orbitals or slight distortion can give a site a gradient or an asymmetry that the structure's symmetry forbids. Where it makes a site's atoms differ, the largest is given. Vzz runs from +6.93 to +7.65 at O. An NQR line leaves out the hyperfine field of that order, which would split it.", "The remaining notes are on the crystal's structure and ground state.", "The crystal lies 8 meV per atom above another structure of this formula, one from our own calculations in space group I4/m.", "In its magnetic order, a distortion strains the crystal by up to 0.8%, which is averaged out in the structure that is given.", "The crystal has moments on Os, which has no U, and in our tests on such compounds the gap in r²SCAN+U was typically a third of HSE06's."]}, "run_times": {"this_property": ["r²SCAN+U single point with electric field gradients (20 atoms, 256 k-points, spin-polarised): 32 s on 16 vCPUs (AMD EPYC).", "r²SCAN+U single point (20 atoms, 256 k-points, spin-polarised): 34 s on 16 vCPUs (AMD EPYC).", "Together these used 18 vCPU-minutes."]}}